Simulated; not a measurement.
{"formula": "Y2Rh2Sn3", "space_group": "C2/m", "property": "optical response and colour of a metal", "method": {"name": "r²SCAN", "program": "dft", "known_error": "In our tests on 21 metals, its reflectance near 633 nm missed the measured one by 4 percentage points in the median, but by 19 to 28 in copper, TiN and AuAl₂, and in an earlier test by 38 in VN."}, "notes": ["The spectrum is that of independent particles, without local fields or spin–orbit coupling. The free electrons' damping isn't calculated, but taken as 0.1 eV. The transitions between bands are smeared by 0.1 eV, and their lifetimes, which would smooth peaks and dips, are left out.", "A reflectance is a flat surface's at normal incidence, and the colour is that of its mirror reflection in daylight. They and ε are means over polarisations. The film is free-standing and has that mean ε, and the sunlight is AM1.5G. The sphere is far smaller than the wavelength, and a value for a range is a mean over photon energy.", "The lowest plasmon is taken as the first energy at which ε₁ rises through zero with an ε₂ under 2, or under 5 if that zero is sharp. The strongest peak of energy loss can lie far higher. Over 8 eV ε₁ often grazes zero, so the plasmon can be many eV wide, and another zero could have counted. Its energy hasn't been tested against measurement."], "values": {"unscreened_plasma_energy_of_free_electrons_eV": 3.72, "least_unscreened_plasma_energy_over_polarisations_eV": 3.12, "polarisation_of_plasmon_and_onset": "in the direction in which the crystal conducts best", "lowest_plasmon_eV": 14.52, "interband_onset_eV": null, "reflectance_percent": {"450 nm": 48, "550 nm": 48, "633 nm": 51, "650 nm": 51}, "permittivity_at_633_nm": {"ε1": 1.7, "ε2": 18}, "interband_ε2": {"0.5 eV": 33, "0.75 eV": 29, "1 eV": 28, "1.25 eV": 29, "1.5 eV": 24, "2 eV": 18, "3 eV": 11, "5 eV": 11}, "colour_CIELAB": {"L*": 75, "a*": 1, "b*": 2, "C*": 2}, "sunlight_absorbed_by_an_opaque_piece_percent": 46, "daylight_through_a_10_nm_film_percent": 27, "width_of_hyperbolic_range_eV": 0.0, "absorption_of_a_small_sphere_in_water_um2_per_um3": {"400 to 700 nm": 17, "700 to 1350 nm": 5.7}, "mean_interband_ε2_from_800_to_2500_nm": 28}, "structure": {"cell": {"a": 10.556, "b": 4.312, "c": 7.28, "beta": 113.96}, "sites": [["Y", "4i", 0.3496, 0, 0.2042], ["Rh", "4i", 0.3601, 0, 0.7868], ["Sn", "2a", 0, 0, 0], ["Sn", "4i", 0.1256, 0, 0.4514]], "relaxed_in": "r²SCAN", "starting_structure": "a calculated one from the Alexandria database"}, "ground_state": {"method": "r²SCAN", "program": "dft", "energy_above_hull_meV_per_atom": 73, "magnetic_order": "none"}, "notes_on_the_results": {"notes": ["The free electrons' plasma energy is 3.72 eV (4.2 at 20° from a, 3.7 along b and 3.1 at 44° from c). The plasmon is given for light polarised in the direction in which the crystal conducts best. That polarisation's ε₁ first rises through zero at 2.14 eV, but with an ε₂ of 13 that is too damped to count as a plasmon. The lowest zero that is sharp, or has little loss, is the plasmon at 14.52 eV.", "For light polarised in the direction in which the crystal conducts best, the ε₂ of the transitions between bands is already over 1 at 0.3 eV, the lowest energy that is looked at, so no onset is given. A clear window, in which it stays under 1 just above the plasmon, is looked for only where the plasmon lies under 5 eV.", "At 633 nm, by axis, ε is −1.8 + 17i at 32° from c, 1.5 + 16i along b and 5.4 + 21i at 56° from a. Depending on the polarisation, the reflectance runs from 48 to 53%, a contrast of 4 points by the unrounded values.", "The absorption of a small sphere of it in water has no strong, clear peak between 0.5 and 5 eV, but rises to 46 μm² per μm³ by 5 eV. The sphere's plasmon needs ε₁ near −3.5 and a small ε₂.", "From 0.54 eV to 2.38 eV, ε₁ is negative for one polarisation and positive for another, and that is the widest of several such stretches. But to count as hyperbolic it has to be larger in size than ε₂ in both, and no such range is 0.05 eV wide. Within that stretch it comes nearest at 0.72 eV, where ε is −14 + 31i at 27° from a and 14 + 30i at 51° from c."]}, "run_times": {"this_property": ["r²SCAN single point with independent-particle optics (7 atoms, 400 k-points, 200-point k-mesh for the optics, 114 bands, k·p interpolation between the k-points): 92 s on 4 vCPUs (AMD EPYC)."]}}